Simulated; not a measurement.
{"formula": "Sr4Au2O", "space_group": "I4/mmm", "property": "plasma frequency and Fermi velocity", "method": {"name": "r²SCAN", "program": "The DFT code and BoltzTraP2 26.3.1", "known_error": "In our tests on 28 metals, its plasma frequencies missed the measured ones by 13% in the median and were mostly too high, most of all in the magnets Fe and FeSn, at 1.7 and 2.6 times the measured."}, "notes": ["BoltzTraP2 interpolated the bands from 264 irreducible k-points. The sums over the Fermi surface are at 300 K, without spin–orbit coupling. The plasma frequency is Drude's, unscreened. All electrons are taken to have one mean free path λ, which isn't calculated. Correlations that make electrons heavier are left out."], "structure": {"cell": {"a": 4.948, "c": 16.33}, "sites": [["Sr", "4c", 0, 0.5, 0], ["Sr", "4e", 0, 0, 0.1748], ["Au", "4e", 0, 0, 0.3675], ["O", "2a", 0, 0, 0]], "relaxed_in": "r²SCAN", "starting_structure": "a calculated one from the Alexandria database"}, "values": {"plasma_frequency_eV": 2.94, "rms_fermi_velocity_1e5_m_per_s": 5.14, "resistivity_times_mean_free_path_1e-16_ohm_m2": 31.0, "lowest_plasma_frequency_eV": 2.04, "highest_plasma_frequency_eV": 3.3, "resistivity_times_mean_free_path_along_best_axis_1e-16_ohm_m2": 25.1, "resistivity_times_mean_free_path_along_worst_axis_1e-16_ohm_m2": 58.8}, "ground_state": {"method": "r²SCAN", "program": "dft", "energy_above_hull_meV_per_atom": 72, "magnetic_order": "none"}, "notes_on_the_results": {"notes": ["The plasma frequency is 3.30 eV in the ab plane and 2.04 along c, with a root mean square of 2.94. On their own k-mesh, these sums have 0.36 states per eV and atom at the Fermi level.", "The resistivity times λ is 25.1 × 10⁻¹⁶ Ω m² in the ab plane and 58.8 along c, with a harmonic mean of 31.0."]}, "run_times": {"this_property": ["r²SCAN single point with band energies, 2 runs (7 atoms, 243 k-points): 13 s (bands at 46 k-points) and 15 s (bands at 108 k-points) on 4 vCPUs (AMD EPYC).", "r²SCAN single point with band energies, 3 runs (7 atoms, 243 k-points): from 9 s to 12 s (both of those: bands at 320 k-points) on 16 vCPUs (AMD EPYC), summing to 32 s.", "BoltzTraP2, band interpolation and Boltzmann transport, 3 runs (7 atoms, 5 bands): from 4 s (46 irreducible k-points) to 5 s (108 irreducible k-points) on 4 vCPUs (AMD EPYC), summing to 13 s.", "Together these used 11 vCPU-minutes."]}}